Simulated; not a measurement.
{"material": "Sc(0001) on NbB(111) (CrB structure)", "family": "metal films on borides", "design": {"metal": "Sc(0001)", "substrate": "NbB(111)"}, "interface": "Sc(0001) on NbB(111) (CrB structure)", "metal_structure": "hcp", "model": "A clean film on a clean face, at 0 K. It is strained to a common cell with at least six of its atoms to a layer, and never to a smaller one or a multiple of that, even where the two lattices match, so it usually meets the face at many different sites. The work of adhesion is the work to part them, or twice the metal's surface energy if that is less. The contact angle follows from it by the Young–Dupré equation.", "method": "r²SCAN+rVV10 with PAW at 450 eV, in the DFT code. The learned potential PET-MAD searched for the face's reconstruction and the film's placing, and DFT relaxed the lowest that it found, with the ceramic's lower half held and the film's outer layers rigid. There is no dipole correction. Each material's crystal and surface energy, and an insulator's band edges, were calculated once beforehand, and aren't among this design's timed runs.", "check_against_measurements": {"summary": "The work of adhesion was compared with published wetting, mostly read at second hand (Samsonov 1973, Passerone 2006 and 2007, and others). Nearly all is of liquid drops, whose works were divided by 0.78, the median ratio of the liquids' measured tensions to the calculated surface energies. On 18 pairs, changes were 1.21 J/m² off, against 1.36 for predicting none. All 18 were calculated to wet fully, though 13 were measured at over 90°, perhaps on oxidised faces. Each value is then twice the metal's surface energy, whatever the substrate. With one disputed pair, Cu on TiB₂, the method is no better than predicting no change. The height is unchecked. Those pairs are all on TiB₂, ZrB₂ and HfB₂, so the other borides are unchecked, as are films of Sb, Bi and compounds.", "properties": {"work of adhesion": {"bar": "missed, with an error in a change of 1.21 J/m² where at most 0.45 was allowed, and 55% of signs right where 80% were needed", "least_change_taken_as_resolved": "1.3 J/m²"}}}, "work_of_adhesion_J_per_m2": 3.0, "work_to_part_J_per_m2": 3.87, "work_to_part_before_sides_relax_J_per_m2": 4.25, "work_to_part_by_PET_MAD_J_per_m2": 3.75, "given_back_as_sides_relax_J_per_m2": {"film": 0.23, "ceramic": 0.14}, "contact_angle_degrees": 0, "metal_surface_energy_J_per_m2": 1.5, "ceramic_surface_energy_mean_of_both_faces_J_per_m2": 3.44, "first_layer_above_highest_ceramic_atom_angstrom": 1.89, "first_layer_to_nearest_ceramic_atom": {"Sc–B": {"least_angstrom": 2.39, "mean_angstrom": 2.56, "film_atoms": 11, "film_atoms_near_the_least": 11, "near_means_within_angstrom": 0.35}, "Sc–Nb": {"least_angstrom": 2.76, "mean_angstrom": 2.91, "film_atoms": 11, "film_atoms_near_the_least": 11, "near_means_within_angstrom": 0.35}}, "in_the_top_angstrom_of_a_cell_of_the_bare_face": "2 B and 2 Nb", "area_angstrom2": 103.0, "film_principal_strains": [0.006, -0.0243], "angle_as_laid_between_film_shortest_in_plane_bond_and_face_shortest_repeat_degrees": 22.3, "k_mesh": [5, 2, 1], "crystals": ["NbB is indexed in Cmcm, with a = 3.293 Å, b = 8.729 Å, c = 3.163 Å, as DFT relaxed it. It started from the Crystallography Open Database's entry 1511254, which PET-MAD relaxed first."], "structure_relaxed_by_PET_MAD": {"cell_angstrom": [[-3.503, 4.416, 0.0], [-12.817, -13.247, 0.0], [0.0, 0.0, 28.317]], "elements": ["B", "B", "B", "B", "B", "Nb", "Nb", "Nb", "Nb", "Nb", "Nb", "Nb", "Nb", "Nb", "Nb", "B", "B", "B", "B", "B", "B", "B", "B", "B", "B", "Nb", "Nb", "Nb", "Nb", "Nb", "Nb", "Nb", "Nb", "Nb", "Nb", "B", "B", "B", "B", "B", "B", "B", "B", "B", "B", "Nb", "Nb", "Nb", "Nb", "Nb", "Nb", "Nb", "Nb", "Nb", "Nb", "B", "B", "B", "B", "B", "B", "B", "B", "B", "B", "Nb", "Nb", "Nb", "Nb", "Nb", "Nb", "Nb", "Nb", "Nb", "Nb", "B", "B", "B", "B", "B", "Sc", "Sc", "Sc", "Sc", "Sc", "Sc", "Sc", "Sc", "Sc", "Sc", "Sc", "Sc", "Sc", "Sc", "Sc", "Sc", "Sc", "Sc", "Sc", "Sc", "Sc", "Sc", "Sc", "Sc", "Sc", "Sc", "Sc", "Sc", "Sc", "Sc", "Sc", "Sc", "Sc", "Sc", "Sc", "Sc", "Sc", "Sc", "Sc", "Sc", "Sc", "Sc", "Sc", "Sc"], "positions_angstrom": [[-11.58, -9.309, 5.5], [-5.752, -4.894, 5.5], [-10.417, -4.894, 5.5], [-3.428, 3.938, 5.5], [-4.59, -0.478, 5.5], [-11.647, -6.939, 5.596], [-5.82, -2.523, 5.596], [-6.982, -6.939, 5.596], [-12.809, -11.354, 5.596], [-4.657, 1.892, 5.596], [-13.951, -8.679, 6.088], [-8.124, -4.263, 6.088], [-9.286, -8.679, 6.088], [-2.296, 0.152, 6.088], [-6.961, 0.152, 6.088], [-10.59, -10.705, 6.096], [-8.265, -1.874, 6.096], [-9.428, -6.29, 6.096], [-2.438, 2.542, 6.096], [-3.6, -1.874, 6.096], [-11.56, -11.595, 7.583], [-9.235, -2.763, 7.583], [-10.397, -7.179, 7.583], [-3.408, 1.652, 7.583], [-4.57, -2.763, 7.583], [-11.679, -9.198, 7.799], [-5.852, -4.783, 7.799], [-10.517, -4.783, 7.799], [-3.527, 4.048, 7.799], [-4.69, -0.367, 7.799], [-12.807, -6.543, 8.24], [-6.98, -2.128, 8.24], [-8.142, -6.543, 8.24], [-13.969, -10.959, 8.24], [-2.315, -2.128, 8.24], [-14.098, -8.564, 8.431], [-8.271, -4.148, 8.431], [-9.433, -8.564, 8.431], [-2.444, 0.267, 8.431], [-7.109, 0.267, 8.431], [-10.383, -9.462, 9.813], [-8.067, -0.634, 9.845], [-9.219, -5.048, 9.855], [-15.051, -9.463, 9.847], [-3.39, -0.63, 9.812], [-11.68, -11.489, 10.023], [-9.355, -2.659, 10.047], [-10.509, -7.064, 10.026], [-3.52, 1.767, 10.021], [-4.686, -2.654, 10.028], [-12.795, -8.833, 10.451], [-6.967, -4.416, 10.498], [-11.63, -4.41, 10.447], [-1.133, 0.006, 10.456], [-5.813, 0.009, 10.435], [-12.935, -6.436, 10.627], [-7.112, -2.023, 10.647], [-8.272, -6.431, 10.673], [-14.099, -10.851, 10.652], [-2.441, -2.006, 10.628], [-13.858, -7.319, 12.064], [-8.021, -2.916, 12.104], [-9.221, -7.343, 12.105], [-2.21, 1.488, 12.075], [-3.371, -2.88, 12.136], [-10.53, -9.373, 12.184], [-8.157, -0.543, 12.241], [-9.323, -4.954, 12.304], [-15.129, -9.378, 12.28], [-3.53, -0.506, 12.2], [-11.65, -6.688, 12.577], [-5.788, -2.268, 12.607], [-6.952, -6.748, 12.638], [-12.791, -11.161, 12.629], [-4.613, 2.131, 12.551], [-12.88, -8.666, 12.786], [-7.013, -4.271, 12.94], [-11.759, -4.276, 12.774], [-1.252, 0.121, 12.844], [-5.886, 0.186, 12.738], [-13.711, -6.847, 14.599], [-13.515, -3.374, 14.682], [-16.238, -8.814, 14.998], [-16.414, -5.3, 15.04], [-19.094, -10.79, 14.716], [-18.93, -7.436, 14.632], [-21.575, -12.793, 15.002], [-21.807, -9.372, 14.984], [-24.057, -14.563, 15.102], [-20.948, -15.95, 14.664], [-23.589, -17.929, 14.968], [-15.289, -6.952, 17.577], [-15.711, -3.667, 17.59], [-18.021, -8.942, 17.603], [-18.337, -5.734, 17.621], [-20.605, -10.953, 17.581], [-17.524, -12.089, 17.554], [-23.275, -12.941, 17.659], [-20.197, -14.153, 17.612], [-25.874, -14.986, 17.646], [-22.804, -16.172, 17.612], [-12.709, -4.918, 17.566], [-13.423, -6.651, 20.225], [-13.85, -3.44, 20.225], [-16.072, -8.658, 20.225], [-16.499, -5.447, 20.225], [-18.721, -10.665, 20.225], [-19.148, -7.454, 20.225], [-21.37, -12.672, 20.225], [-21.796, -9.461, 20.225], [-24.018, -14.68, 20.225], [-20.943, -15.884, 20.225], [-23.591, -17.891, 20.225], [-15.331, -6.919, 22.818], [-15.758, -3.707, 22.818], [-17.98, -8.926, 22.818], [-18.407, -5.714, 22.818], [-20.629, -10.933, 22.818], [-17.553, -12.137, 22.818], [-23.278, -12.94, 22.818], [-20.202, -14.144, 22.818], [-25.926, -14.947, 22.818], [-22.851, -16.151, 22.818], [-12.683, -4.912, 22.818]]}, "structure_relaxed_by_DFT": {"cell_angstrom": [[-3.503, 4.416, 0.0], [-12.817, -13.247, 0.0], [0.0, 0.0, 28.317]], "elements": ["B", "B", "B", "B", "B", "Nb", "Nb", "Nb", "Nb", "Nb", "Nb", "Nb", "Nb", "Nb", "Nb", "B", "B", "B", "B", "B", "B", "B", "B", "B", "B", "Nb", "Nb", "Nb", "Nb", "Nb", "Nb", "Nb", "Nb", "Nb", "Nb", "B", "B", "B", "B", "B", "B", "B", "B", "B", "B", "Nb", "Nb", "Nb", "Nb", "Nb", "Nb", "Nb", "Nb", "Nb", "Nb", "B", "B", "B", "B", "B", "B", "B", "B", "B", "B", "Nb", "Nb", "Nb", "Nb", "Nb", "Nb", "Nb", "Nb", "Nb", "Nb", "B", "B", "B", "B", "B", "Sc", "Sc", "Sc", "Sc", "Sc", "Sc", "Sc", "Sc", "Sc", "Sc", "Sc", "Sc", "Sc", "Sc", "Sc", "Sc", "Sc", "Sc", "Sc", "Sc", "Sc", "Sc", "Sc", "Sc", "Sc", "Sc", "Sc", "Sc", "Sc", "Sc", "Sc", "Sc", "Sc", "Sc", "Sc", "Sc", "Sc", "Sc", "Sc", "Sc", "Sc", "Sc", "Sc", "Sc"], "positions_angstrom": [[-11.58, -9.309, 5.5], [-5.752, -4.894, 5.5], [-10.417, -4.894, 5.5], [-3.428, 3.938, 5.5], [-4.59, -0.478, 5.5], [-11.647, -6.939, 5.596], [-5.82, -2.523, 5.596], [-6.982, -6.939, 5.596], [-12.809, -11.354, 5.596], [-4.657, 1.892, 5.596], [-13.951, -8.679, 6.088], [-8.124, -4.263, 6.088], [-9.286, -8.679, 6.088], [-2.296, 0.152, 6.088], [-6.961, 0.152, 6.088], [-10.59, -10.705, 6.096], [-8.265, -1.874, 6.096], [-9.428, -6.29, 6.096], [-2.438, 2.542, 6.096], [-3.6, -1.874, 6.096], [-11.56, -11.595, 7.583], [-9.235, -2.763, 7.583], [-10.397, -7.179, 7.583], [-3.408, 1.652, 7.583], [-4.57, -2.763, 7.583], [-11.679, -9.198, 7.799], [-5.852, -4.783, 7.799], [-10.517, -4.783, 7.799], [-3.527, 4.048, 7.799], [-4.69, -0.367, 7.799], [-12.807, -6.543, 8.24], [-6.98, -2.128, 8.24], [-8.142, -6.543, 8.24], [-13.969, -10.959, 8.24], [-2.315, -2.128, 8.24], [-14.098, -8.564, 8.431], [-8.271, -4.148, 8.431], [-9.433, -8.564, 8.431], [-2.444, 0.267, 8.431], [-7.109, 0.267, 8.431], [-10.384, -9.457, 9.8], [-8.069, -0.624, 9.828], [-9.226, -5.04, 9.844], [-15.052, -9.456, 9.836], [-3.392, -0.621, 9.805], [-11.68, -11.483, 10.009], [-9.362, -2.651, 10.025], [-10.516, -7.064, 10.004], [-3.525, 1.772, 9.999], [-4.687, -2.644, 10.014], [-12.807, -8.817, 10.438], [-6.983, -4.394, 10.472], [-11.648, -4.388, 10.431], [-1.15, 0.034, 10.438], [-5.827, 0.032, 10.431], [-12.932, -6.421, 10.614], [-7.116, -2.0, 10.644], [-8.277, -6.408, 10.651], [-14.102, -10.828, 10.647], [-2.44, -1.985, 10.615], [-13.861, -7.313, 12.054], [-8.029, -2.908, 12.089], [-9.227, -7.323, 12.081], [-2.215, 1.51, 12.065], [-3.384, -2.86, 12.101], [-10.52, -9.368, 12.162], [-8.166, -0.533, 12.217], [-9.339, -4.945, 12.28], [-15.136, -9.36, 12.265], [-3.531, -0.496, 12.181], [-11.644, -6.657, 12.537], [-5.786, -2.25, 12.582], [-6.949, -6.73, 12.589], [-12.778, -11.151, 12.595], [-4.608, 2.158, 12.502], [-12.852, -8.65, 12.776], [-7.011, -4.262, 12.907], [-11.746, -4.252, 12.752], [-1.249, 0.136, 12.813], [-5.887, 0.225, 12.742], [-13.753, -6.881, 14.545], [-13.537, -3.372, 14.589], [-16.307, -8.818, 14.97], [-16.468, -5.331, 14.984], [-19.179, -10.869, 14.615], [-18.999, -7.41, 14.561], [-21.615, -12.808, 14.967], [-21.864, -9.435, 14.955], [-24.094, -14.56, 15.058], [-20.997, -15.981, 14.612], [-23.646, -17.974, 14.964], [-15.312, -6.949, 17.507], [-15.711, -3.624, 17.512], [-18.063, -8.898, 17.574], [-18.344, -5.704, 17.539], [-20.604, -10.946, 17.549], [-17.509, -12.032, 17.43], [-23.291, -12.906, 17.597], [-20.19, -14.134, 17.533], [-25.893, -14.966, 17.595], [-22.803, -16.145, 17.498], [-12.75, -4.884, 17.503], [-13.445, -6.634, 20.136], [-13.872, -3.423, 20.136], [-16.094, -8.641, 20.136], [-16.521, -5.43, 20.136], [-18.743, -10.648, 20.136], [-19.17, -7.437, 20.136], [-21.392, -12.656, 20.136], [-21.818, -9.444, 20.136], [-24.04, -14.663, 20.136], [-20.964, -15.867, 20.136], [-23.613, -17.874, 20.136], [-15.353, -6.902, 22.728], [-15.78, -3.691, 22.728], [-18.002, -8.909, 22.728], [-18.429, -5.698, 22.728], [-20.651, -10.916, 22.728], [-17.575, -12.12, 22.728], [-23.3, -12.923, 22.728], [-20.224, -14.128, 22.728], [-25.948, -14.93, 22.728], [-22.873, -16.135, 22.728], [-12.705, -4.895, 22.728]]}, "work_of_adhesion_is_capped": "The calculated work to part is larger than the metal's own work of cohesion, so the work of adhesion is the latter. The work to part is the interface's, and a margin of under about 0.1 J/m² doesn't settle which would break first.", "run_times": ["search of a film's placings with PET-MAD (124 atoms): 70 s on 16 vCPUs (AMD EPYC).", "r²SCAN+rVV10 relaxation of a slab, 5 runs (44 to 124 atoms): 69 to 601 s each on 16 vCPUs (AMD EPYC)."]}